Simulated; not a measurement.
{"material": "amorphous SiO₂/largely crystalline HfO₂ with an oxide layer of 75% B and 25% P", "family": "dipole layers between amorphous silica and largely crystalline hafnia", "design": {"dopant": "P", "codopant": "B", "share": 75}, "added_cations_1e14_per_cm2": {"B": 5.44, "P": 1.81}, "method": "Learned potentials made this structure. NEP89 quenched the two films, and PET-MAD relaxed them, and then, with every mass set to 25 u, melted the middle of the stack at 5000 K, held it at 3200 K for 4.5 ps, cooled it to 1400 K in 9 ps and then to 100 K, and relaxed it. r²SCAN at 500 eV (PAW, Γ point, dipole correction) then relaxed it for up to 12 steps, towards 0.12 eV/Å. Atoms tagged 0 stayed where the potentials put them, and those tagged 2 moved as one body. The undoped stacks' and crystalline oxides' values were calculated beforehand in the DFT code, with the same PAW files. A threshold shift is the vacuum step of a blank, which is the same stack with a layer of HfO₂, less this stack's. In trials with P alone, no chain of bonds joined the silica to the hafnia in 3 of 16 cells. The shift of such a cell is that of two separate faces with the oxide between them, and not of a bonded gate stack.", "check_against_measurements": "This method missed its check: for six elements, differences between mean shifts were 0.32 V off, where 0.25 was allowed and predicting no change gives 0.44. That supports a large change's direction, and not its size. The other quantities are unchecked. No measured shift was compared for B. No measured shift was compared for P.", "limits": "There is no silicon channel, gate metal or fixed charge, and the layer was put at the interface by hand. The potentials have no explicit long-range electrostatics. PET-MAD's energies favour large dipoles more than r²SCAN's do, so it probably exaggerates differences between layers. The slab's free faces can set its gap. The melt's height is fixed by an assumed volume for each oxide, which the added thickness mostly repeats.", "note": "This is one small glass. Its step scatters from glass to glass by 0.6 to 1.2 V, depending on the layer, so only the mean of many is a prediction. A state's shares are as the DFT code divides it among the atoms, and another division would give other shares.", "zero_of_the_shifts": "The blank only adds HfO₂ to HfO₂, which should shift nothing, yet its vacuum step lies 0.26 ± 0.05 V from that of the stack with no layer, for an unknown cause. So the zero of these shifts is unsure by about that much, and those from the blank were mostly more negative than the measured ones.", "threshold_shift_of_all_cells_V": {"mean": -0.31, "standard_error": 0.099, "cells": 124, "mean_from_the_stack_with_no_layer": -0.061}, "r2SCAN": {"vacuum_step_hafnia_less_silica_eV": -1.831, "slab_gap_eV": 4.172, "highest_filled_state_shares": {"Si": 0.03, "O": 0.95, "Hf": 0.0, "B": 0.01, "P": 0.0}, "lowest_empty_state_shares": {"Si": 0.0, "O": 0.4, "Hf": 0.6, "B": 0.01, "P": 0.0}, "threshold_shift_V": 0.351, "largest_force_left_eV_per_angstrom": 0.087, "dopants": {"B": {"effective_coordination_number": 2.9, "oxygen_bond_angstrom": 1.369, "share_of_its_oxygens_on_Si": 0.12, "share_of_its_oxygens_on_Hf": 0.69}, "P": {"effective_coordination_number": 3.93, "oxygen_bond_angstrom": 1.543, "share_of_its_oxygens_on_Si": 0.12, "share_of_its_oxygens_on_Hf": 0.62}}, "Si_O_Si_bridges": 45, "oxygens_on_one_Si": 6, "O_O_bonds": 0}, "structure_from_the_learned_potentials": {"cell_angstrom": [10.5, 10.5, 29.0], "elements": "Si O Si O O O O O O Si O O Si O O O Si O O O Si O O O Si O O O O O Si O Si Si Si Si Si Si O O O O O Si Si O O O Si O O Si O Si Si O O Si O Si O O O O Si O O O O O Si O O Hf O O O O O O O O Hf Hf O Hf O O Hf O O O O O O O O O Hf Hf Hf Hf Hf Hf Hf O Hf O O O O O Hf Hf Hf Hf O O O Hf O O O Hf O O O Hf O O O O O Hf Hf O O O O Hf O Hf O O O O O O B B O O P O O P B O B O O O O B B O", "tags": "0010100110000100011111110000010100001110001101101101011001100100011011102112212211121121212121122212121112211112112122112222112222121221121212211111111111111111111111", "positions_angstrom": [[4.132, 8.754, 5.909], [2.688, 8.373, 5.207], [0.952, 0.184, 11.65], [7.721, 10.191, 6.27], [10.094, 8.029, 14.626], [3.812, 10.216, 6.516], [1.936, 1.716, 6.027], [4.508, 1.705, 10.087], [4.341, 9.162, 12.012], [5.612, 3.394, 6.62], [0.353, 2.418, 8.117], [10.269, 0.332, 6.623], [8.254, 7.881, 8.444], [9.098, 2.799, 10.264], [8.756, 3.938, 7.879], [3.432, 5.638, 8.327], [9.342, 2.672, 8.71], [2.3, 2.896, 10.561], [1.146, 4.642, 12.109], [6.586, 2.506, 10.91], [4.088, 7.643, 11.419], [4.89, 4.383, 10.432], [9.637, 0.058, 13.917], [1.474, 6.244, 9.94], [0.407, 1.832, 6.578], [3.043, 1.366, 8.296], [9.001, 9.326, 8.427], [4.945, 4.82, 6.197], [0.233, 7.231, 5.528], [10.178, 9.76, 11.161], [9.237, 6.753, 5.967], [3.573, 7.73, 9.88], [8.638, 3.799, 6.252], [2.546, 6.866, 8.952], [3.883, 5.871, 6.772], [1.753, 7.31, 6.054], [0.525, 5.82, 11.158], [6.128, 2.517, 12.5], [2.039, 0.318, 10.43], [9.83, 2.774, 5.751], [2.514, 5.866, 5.877], [5.71, 3.415, 8.225], [9.753, 5.131, 10.509], [1.641, 3.088, 12.041], [7.04, 8.724, 6.051], [4.623, 1.942, 12.812], [1.752, 9.894, 12.817], [8.46, 1.379, 8.232], [5.442, 2.987, 9.801], [0.651, 1.74, 12.134], [4.424, 7.41, 6.797], [9.373, 8.334, 11.391], [5.634, 8.903, 5.246], [5.877, 5.102, 11.514], [8.715, 4.097, 11.203], [9.16, 6.843, 7.59], [8.917, 5.226, 5.539], [2.919, 1.557, 9.867], [8.406, 7.786, 10.141], [3.354, 1.25, 6.728], [6.888, 8.104, 7.572], [10.458, 7.202, 11.82], [7.098, 3.296, 5.955], [4.581, 2.198, 6.216], [8.854, 0.055, 7.382], [2.345, 6.767, 18.204], [3.465, 9.159, 14.591], [1.863, 7.658, 7.674], [7.392, 5.046, 10.955], [5.314, 6.612, 11.669], [3.055, 8.975, 13.058], [8.114, 7.74, 5.304], [9.106, 1.556, 23.739], [6.549, 8.15, 18.332], [5.105, 1.056, 15.754], [6.297, 1.553, 23.789], [9.106, 5.058, 23.736], [5.398, 6.502, 18.512], [1.367, 3.304, 21.977], [3.862, 8.554, 23.74], [7.902, 8.605, 20.084], [7.957, 3.338, 17.933], [6.219, 2.461, 18.812], [10.401, 10.302, 23.366], [8.164, 3.574, 15.492], [1.499, 1.59, 18.52], [3.857, 1.56, 23.735], [8.083, 6.944, 17.999], [7.734, 1.555, 22.266], [0.3, 10.426, 18.261], [3.898, 6.804, 21.78], [5.374, 8.86, 16.885], [9.112, 8.556, 23.74], [7.996, 4.99, 20.195], [6.108, 2.965, 16.673], [3.854, 5.058, 23.74], [6.296, 5.054, 23.79], [3.892, 3.311, 21.78], [9.054, 6.714, 19.62], [5.151, 6.805, 23.366], [1.218, 5.19, 17.554], [2.485, 5.056, 22.264], [9.212, 3.425, 19.605], [3.916, 6.914, 19.642], [8.868, 2.159, 14.215], [6.617, 3.305, 21.976], [10.404, 6.805, 23.361], [1.119, 8.609, 16.345], [5.361, 0.764, 18.681], [7.768, 1.703, 20.019], [10.358, 5.115, 19.097], [9.143, 3.304, 21.782], [1.413, 8.681, 18.311], [4.037, 10.025, 16.221], [7.734, 5.055, 22.266], [4.036, 10.26, 19.742], [9.146, 10.303, 21.782], [1.047, 5.055, 23.787], [0.325, 2.515, 14.811], [9.2, 10.246, 19.506], [1.046, 1.554, 23.793], [6.303, 8.556, 23.791], [6.62, 10.304, 21.974], [5.146, 3.305, 23.364], [0.295, 3.063, 17.328], [2.844, 7.41, 12.508], [6.622, 6.806, 21.979], [5.154, 10.303, 23.364], [1.37, 10.305, 21.978], [3.896, 10.302, 21.783], [8.354, 1.066, 16.043], [9.146, 6.806, 21.78], [1.892, 4.188, 15.905], [2.489, 8.556, 22.266], [2.483, 1.555, 22.266], [2.412, 3.559, 18.59], [10.356, 1.787, 19.738], [1.373, 6.807, 21.972], [3.101, 5.094, 20.161], [10.397, 3.304, 23.366], [5.189, 8.626, 19.834], [7.738, 8.555, 22.267], [1.053, 8.553, 23.789], [2.672, 1.295, 20.103], [4.723, 3.582, 19.258], [5.918, 4.142, 12.834], [2.084, 1.666, 16.445], [0.221, 6.443, 16.363], [0.314, 7.676, 15.792], [3.89, 2.702, 13.677], [7.124, 1.678, 13.403], [8.045, 9.906, 17.765], [1.17, 2.833, 15.999], [4.442, 3.139, 14.89], [2.643, 8.617, 20.068], [9.113, 9.172, 14.191], [8.178, 10.32, 16.419], [8.918, 3.569, 12.705], [7.521, 3.307, 16.594], [10.337, 8.34, 19.489], [2.891, 10.165, 17.971], [8.512, 8.598, 12.846], [2.624, 3.026, 13.344], [3.438, 3.997, 19.387], [5.211, 2.388, 15.7], [8.121, 9.25, 15.416]]}, "structure_after_r2SCAN": {"cell_angstrom": [10.5, 10.5, 29.0], "elements": "Si O Si O O O O O O Si O O Si O O O Si O O O Si O O O Si O O O O O Si O Si Si Si Si Si Si O O O O O Si Si O O O Si O O Si O Si Si O O Si O Si O O O O Si O O O O O Si O O Hf O O O O O O O O Hf Hf O Hf O O Hf O O O O O O O O O Hf Hf Hf Hf Hf Hf Hf O Hf O O O O O Hf Hf Hf Hf O O O Hf O O O Hf O O O Hf O O O O O Hf Hf O O O O Hf O Hf O O O O O O B B O O P O O P B O B O O O O B B O", "tags": "0010100110000100011111110000010100001110001101101101011001100100011011102112212211121121212121122212121112211112112122112222112222121221121212211111111111111111111111", "positions_angstrom": [[4.132, 8.754, 5.909], [2.688, 8.373, 5.207], [0.874, 0.251, 11.595], [7.721, 10.191, 6.27], [9.994, 8.269, 14.527], [3.812, 10.216, 6.516], [1.936, 1.716, 6.027], [4.441, 1.779, 10.109], [4.276, 9.261, 11.93], [5.612, 3.394, 6.62], [0.353, 2.418, 8.117], [10.269, 0.332, 6.623], [8.254, 7.881, 8.444], [9.087, 2.86, 10.255], [8.756, 3.938, 7.879], [3.432, 5.638, 8.327], [9.342, 2.672, 8.71], [2.209, 2.968, 10.49], [1.02, 4.696, 12.062], [6.55, 2.572, 10.866], [4.064, 7.725, 11.367], [4.823, 4.437, 10.411], [9.53, 0.245, 13.79], [1.463, 6.292, 9.954], [0.407, 1.832, 6.578], [3.043, 1.366, 8.296], [9.001, 9.326, 8.427], [4.945, 4.82, 6.197], [0.233, 7.231, 5.528], [10.117, 9.819, 11.097], [9.237, 6.753, 5.967], [3.576, 7.767, 9.828], [8.638, 3.799, 6.252], [2.546, 6.866, 8.952], [3.883, 5.871, 6.772], [1.753, 7.31, 6.054], [0.446, 5.895, 11.116], [6.08, 2.621, 12.447], [1.978, 0.383, 10.399], [9.83, 2.774, 5.751], [2.514, 5.866, 5.877], [5.71, 3.415, 8.225], [9.687, 5.235, 10.413], [1.531, 3.155, 11.959], [7.04, 8.724, 6.051], [4.56, 2.088, 12.737], [1.67, 9.957, 12.762], [8.46, 1.379, 8.232], [5.385, 3.039, 9.784], [0.558, 1.804, 12.064], [4.424, 7.41, 6.797], [9.305, 8.406, 11.344], [5.634, 8.903, 5.246], [5.834, 5.191, 11.442], [8.646, 4.2, 11.1], [9.16, 6.843, 7.59], [8.917, 5.226, 5.539], [2.862, 1.619, 9.846], [8.345, 7.812, 10.13], [3.354, 1.25, 6.728], [6.888, 8.104, 7.572], [10.379, 7.271, 11.797], [7.098, 3.296, 5.955], [4.581, 2.198, 6.216], [8.854, 0.055, 7.382], [2.175, 6.986, 18.066], [3.402, 9.235, 14.491], [1.863, 7.658, 7.674], [7.317, 5.122, 10.806], [5.291, 6.703, 11.632], [2.988, 9.052, 12.964], [8.114, 7.74, 5.304], [8.861, 1.79, 23.588], [6.332, 8.349, 18.191], [4.927, 1.226, 15.621], [6.052, 1.788, 23.638], [8.862, 5.293, 23.586], [5.205, 6.696, 18.409], [1.122, 3.539, 21.826], [3.617, 8.789, 23.589], [7.676, 8.82, 19.933], [7.792, 3.564, 17.8], [6.019, 2.704, 18.67], [10.156, 10.537, 23.215], [8.014, 3.758, 15.365], [1.287, 1.803, 18.357], [3.612, 1.795, 23.584], [7.88, 7.159, 17.846], [7.489, 1.79, 22.115], [0.103, 10.627, 18.122], [3.653, 7.038, 21.629], [5.179, 9.088, 16.765], [8.868, 8.791, 23.589], [7.773, 5.22, 20.044], [5.966, 3.12, 16.545], [3.609, 5.293, 23.59], [6.051, 5.288, 23.639], [3.647, 3.546, 21.629], [8.843, 6.925, 19.46], [4.906, 7.04, 23.215], [1.042, 5.412, 17.42], [2.24, 5.291, 22.113], [9.005, 3.654, 19.474], [3.71, 7.133, 19.504], [8.769, 2.34, 14.117], [6.372, 3.54, 21.826], [10.159, 7.04, 23.21], [1.085, 8.866, 16.177], [5.167, 1.007, 18.574], [7.544, 1.944, 19.883], [10.147, 5.333, 18.938], [8.898, 3.538, 21.632], [1.22, 8.891, 18.177], [3.829, 10.217, 16.081], [7.489, 5.29, 22.115], [3.82, 10.493, 19.594], [8.901, 10.538, 21.631], [0.802, 5.29, 23.636], [0.233, 2.75, 14.642], [8.995, 10.446, 19.347], [0.802, 1.789, 23.642], [6.058, 8.791, 23.64], [6.375, 10.539, 21.823], [4.901, 3.54, 23.213], [0.134, 3.289, 17.139], [2.808, 7.484, 12.438], [6.377, 7.041, 21.828], [4.909, 10.538, 23.213], [1.125, 10.54, 21.827], [3.652, 10.536, 21.632], [8.301, 1.259, 15.953], [8.902, 7.041, 21.629], [1.758, 4.435, 15.772], [2.244, 8.791, 22.115], [2.238, 1.79, 22.116], [2.203, 3.769, 18.472], [10.139, 2.016, 19.562], [1.128, 7.042, 21.821], [2.885, 5.317, 20.023], [10.152, 3.538, 23.215], [4.964, 8.856, 19.68], [7.493, 8.79, 22.116], [0.808, 8.788, 23.638], [2.435, 1.514, 19.953], [4.51, 3.8, 19.121], [5.921, 4.249, 12.769], [1.951, 1.904, 16.301], [0.078, 6.74, 16.303], [0.232, 7.945, 15.674], [3.8, 2.845, 13.572], [7.036, 1.757, 13.369], [7.862, 10.104, 17.625], [1.048, 3.075, 15.843], [4.336, 3.333, 14.768], [2.416, 8.848, 19.927], [8.989, 9.373, 14.075], [8.05, 10.516, 16.285], [8.809, 3.725, 12.622], [7.369, 3.503, 16.468], [10.123, 8.547, 19.329], [2.695, 10.38, 17.837], [8.406, 8.742, 12.758], [2.524, 3.106, 13.249], [3.227, 4.212, 19.264], [5.072, 2.553, 15.577], [7.981, 9.457, 15.281]]}, "run_times": ["melt and quench of 2 cells with the learned potential PET-MAD, 64 runs (166 atoms): 1,981 to 5,864 s each on 4 vCPUs (AMD EPYC, Intel Xeon).", "r²SCAN relaxation, 127 runs (166 atoms): 99 to 917 s each on 16 vCPUs (AMD EPYC, Intel Xeon).", "HSE06 single point, 4 runs (166 atoms): 399 to 1,049 s each on 16 vCPUs (AMD EPYC, Intel Xeon)."]}